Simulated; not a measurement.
{"material": "amorphous SiO₂/largely crystalline HfO₂ with an oxide layer of Al, at 10.9×10¹⁴ cations/cm²", "family": "thinner and thicker dipole layers between amorphous silica and largely crystalline hafnia", "design": {"dopant": "Al", "codopant": null, "share": 50, "cations": 12}, "added_cations_1e14_per_cm2": {"Al": 10.88}, "method": "Learned potentials made this structure. NEP89 quenched the two films, and PET-MAD relaxed them, and then, with every mass set to 25 u, melted the middle of the stack at 5000 K, held it at 3200 K for 4.5 ps, cooled it to 1400 K in 9 ps and then to 100 K, and relaxed it. r²SCAN at 500 eV (PAW, Γ point, dipole correction) then relaxed it for up to 12 steps, towards 0.12 eV/Å. Atoms tagged 0 stayed where the potentials put them, and those tagged 2 moved as one body. The undoped stacks' and crystalline oxides' values were calculated beforehand in the DFT code, with the same PAW files. A threshold shift is the vacuum step of a blank, which is the same stack with a layer of HfO₂, less this stack's. The blank's layer has as many cations as this one. What HSE06 adds to the blank is taken from a blank with eight. No cell was tested for whether bonds still join the silica to the hafnia.", "check_against_measurements": "At this dose the method failed its check. With La, Al and Y, mean shifts from the blank were 0.37 V off, where predicting no shift gives 0.29, though the three came out in the measured order. From the stack with no layer, which wasn't the check's zero, they were 0.20 V off. The measured values were interpolated or scaled from other doses, and the other elements and quantities are unchecked at this one. Measured with Al alone, in other stacks: +40 mV for each 10¹⁴/cm² (Suarez-Segovia et al., IEEE Electron Device Letters), and +0.12 V for 0.56 nm of its oxide (Zheng et al., IEEE Transactions on Electron Devices, 2022).", "limits": "There is no silicon channel, gate metal or fixed charge, and the layer was put at the interface by hand. The potentials have no explicit long-range electrostatics. PET-MAD's energies favour large dipoles more than r²SCAN's do, so it probably exaggerates differences between layers. The slab's free faces can set its gap. The melt's height is fixed by an assumed volume for each oxide, which the added thickness mostly repeats.", "note": "This is one small glass. Its step scatters from glass to glass by 0.6 to 1.2 V, depending on the layer, so only the mean of many is a prediction. A state's shares are as the DFT code divides it among the atoms, and another division would give other shares.", "zero_of_the_shifts": "The blank only adds HfO₂ to HfO₂, which should shift nothing, yet its vacuum step lies 0.41 ± 0.05 V from that of the stack with no layer, for an unknown cause. So the zero of these shifts is unsure by about that much, and those from the blank were mostly more negative than the measured ones.", "threshold_shift_of_all_cells_V": {"mean": 0.295, "standard_error": 0.088, "cells": 125, "mean_from_the_stack_with_no_layer": 0.718}, "r2SCAN": {"vacuum_step_hafnia_less_silica_eV": -2.148, "slab_gap_eV": 3.512, "highest_filled_state_shares": {"O": 0.95, "Si": 0.04, "Hf": 0.0, "Al": 0.01}, "lowest_empty_state_shares": {"O": 0.39, "Si": 0.0, "Hf": 0.61, "Al": 0.0}, "threshold_shift_V": 0.317, "largest_force_left_eV_per_angstrom": 0.081, "dopants": {"Al": {"effective_coordination_number": 4.4, "oxygen_bond_angstrom": 1.822, "share_of_its_oxygens_on_Si": 0.52, "share_of_its_oxygens_on_Hf": 0.52}}, "Si_O_Si_bridges": 37, "oxygens_on_one_Si": 22, "O_O_bonds": 0}, "structure_from_the_learned_potentials": {"cell_angstrom": [10.5, 10.5, 29.0], "elements": "O Si O Si O O O Si Si Si Si O O O O O O O Si O O O O O O O O Si Si O O O Si Si Si Si O O O O O Si O Si Si O O Si O O O Si Si Si O O Si O O O O O O O O O O Si Si O O Si O O O Hf Hf O O O O Hf Hf O O Hf O O O Hf Hf O Hf O O O O O O Hf Hf Hf O Hf Hf O O O O O O O O O Hf Hf Hf O O O O Hf Hf O O O Hf O O Hf O Hf Hf O Hf O O O O Hf O O O O O Al O O Al Al Al Al Al O Al O Al Al O O O O Al O O O Al O O Al O O O O", "tags": "000111001000100001110011001000101100001100001110000111111100111110111110122111221122221221111121112222111211111111122221222222111121212122122222111111111111111111111111111111", "positions_angstrom": [[5.39, 8.342, 5.634], [2.246, 3.444, 5.718], [2.34, 6.485, 7.702], [3.597, 9.17, 10.581], [9.041, 5.405, 10.435], [9.316, 4.262, 13.123], [1.194, 2.421, 5.0], [0.856, 8.887, 6.216], [8.965, 4.168, 9.322], [4.861, 2.137, 6.332], [2.404, 6.354, 6.073], [0.125, 1.775, 7.325], [7.204, 0.533, 9.775], [1.341, 10.381, 5.779], [5.27, 7.155, 7.949], [6.27, 3.005, 6.344], [5.158, 4.375, 8.193], [3.385, 3.098, 9.955], [2.663, 1.731, 10.477], [2.734, 0.051, 16.609], [3.773, 2.955, 5.425], [7.704, 4.504, 8.228], [8.462, 4.187, 16.327], [0.321, 6.013, 14.45], [3.962, 6.274, 5.704], [1.108, 8.76, 7.814], [2.557, 8.192, 9.819], [6.443, 4.4, 7.197], [5.823, 9.786, 6.248], [7.312, 9.922, 5.659], [2.392, 2.02, 12.039], [1.628, 7.661, 5.478], [6.614, 6.543, 13.386], [2.614, 2.703, 13.477], [0.986, 2.712, 8.305], [5.941, 8.342, 8.805], [6.418, 5.698, 6.205], [5.719, 9.681, 7.876], [3.384, 0.271, 10.313], [9.308, 9.761, 10.527], [4.353, 1.982, 7.884], [0.433, 1.247, 5.822], [5.031, 0.62, 5.774], [8.786, 10.09, 6.211], [9.021, 10.058, 12.104], [5.077, 8.646, 10.157], [3.489, 9.042, 12.21], [1.553, 7.498, 8.715], [9.752, 8.802, 5.948], [9.444, 0.815, 5.36], [1.853, 4.984, 5.383], [0.318, 4.803, 13.269], [10.354, 6.262, 11.008], [3.176, 8.447, 13.673], [8.322, 8.857, 13.0], [7.667, 0.544, 12.277], [6.41, 2.154, 16.604], [5.841, 2.669, 10.106], [0.121, 3.906, 8.952], [8.699, 10.322, 7.827], [7.514, 8.375, 9.175], [6.975, 5.681, 12.118], [3.299, 6.848, 13.768], [0.415, 6.827, 9.608], [1.359, 1.711, 9.525], [2.088, 3.343, 7.317], [9.941, 7.237, 12.19], [8.194, 9.899, 9.31], [4.737, 3.048, 9.063], [8.431, 3.105, 10.477], [3.659, 7.582, 20.271], [5.295, 6.881, 6.348], [1.179, 9.304, 18.54], [7.737, 0.554, 23.996], [7.409, 9.304, 22.182], [2.274, 7.402, 18.806], [6.49, 9.775, 13.559], [6.072, 7.176, 20.18], [10.178, 0.559, 23.945], [4.88, 9.311, 21.986], [9.814, 8.81, 15.074], [7.423, 7.393, 18.631], [1.046, 4.054, 22.471], [2.486, 4.053, 23.998], [4.927, 7.559, 23.944], [8.882, 5.805, 23.571], [6.852, 5.851, 17.254], [7.737, 4.054, 24.0], [2.159, 2.304, 22.183], [5.04, 2.261, 19.775], [4.929, 9.187, 19.711], [6.851, 2.978, 12.481], [10.028, 5.942, 19.954], [6.341, 2.994, 18.041], [2.487, 0.554, 23.997], [0.941, 0.615, 20.335], [6.385, 9.029, 18.394], [8.949, 0.443, 19.62], [7.409, 2.306, 22.184], [3.631, 5.804, 23.572], [3.632, 9.303, 23.571], [6.296, 4.056, 22.472], [8.845, 7.654, 20.122], [10.004, 2.039, 19.906], [10.027, 9.286, 19.763], [2.159, 9.304, 22.183], [0.775, 4.159, 16.652], [0.862, 7.549, 20.379], [5.301, 0.989, 13.908], [9.001, 3.069, 18.482], [4.035, 3.646, 13.563], [5.56, 4.176, 20.312], [3.244, 2.627, 18.79], [0.694, 4.022, 20.204], [1.884, 4.088, 18.456], [1.045, 0.555, 22.472], [8.883, 2.305, 23.573], [10.178, 4.06, 23.941], [10.132, 2.312, 21.987], [3.291, 5.448, 19.044], [7.737, 7.554, 23.997], [1.046, 7.555, 22.469], [8.882, 9.304, 23.572], [2.486, 7.553, 23.995], [10.13, 9.314, 21.986], [10.13, 5.813, 21.986], [2.208, 0.586, 18.489], [6.088, 0.645, 20.363], [5.142, 1.192, 16.567], [9.844, 2.696, 16.657], [2.159, 5.803, 22.183], [8.688, 9.956, 16.373], [6.296, 7.555, 22.471], [10.266, 0.774, 15.747], [6.296, 0.554, 22.471], [8.266, 5.394, 19.27], [7.409, 5.804, 22.185], [10.178, 7.56, 23.942], [8.983, 8.71, 17.885], [3.632, 2.304, 23.573], [4.881, 2.31, 21.989], [4.927, 4.059, 23.944], [4.927, 0.556, 23.943], [4.88, 5.813, 21.988], [5.719, 5.632, 14.488], [4.007, 0.616, 15.324], [1.795, 9.046, 14.282], [3.772, 8.581, 17.983], [7.68, 4.287, 18.051], [7.119, 1.842, 10.926], [8.01, 4.262, 11.942], [3.017, 8.806, 16.381], [9.41, 7.51, 13.867], [1.371, 3.692, 13.812], [5.67, 2.733, 13.725], [0.783, 5.944, 18.398], [4.653, 5.92, 20.206], [3.944, 5.344, 14.436], [6.282, 3.276, 15.355], [10.317, 0.087, 12.884], [4.13, 9.208, 14.895], [0.865, 5.227, 11.78], [1.446, 5.786, 15.898], [3.025, 5.037, 15.835], [3.761, 0.352, 19.642], [7.937, 6.536, 14.451], [7.148, 5.187, 15.609], [0.75, 2.075, 18.176], [5.879, 7.934, 13.142], [0.426, 10.126, 14.452], [7.909, 1.453, 16.546], [2.724, 1.558, 14.569], [7.094, 9.57, 15.361], [1.988, 7.376, 16.6]]}, "structure_after_r2SCAN": {"cell_angstrom": [10.5, 10.5, 29.0], "elements": "O Si O Si O O O Si Si Si Si O O O O O O O Si O O O O O O O O Si Si O O O Si Si Si Si O O O O O Si O Si Si O O Si O O O Si Si Si O O Si O O O O O O O O O O Si Si O O Si O O O Hf Hf O O O O Hf Hf O O Hf O O O Hf Hf O Hf O O O O O O Hf Hf Hf O Hf Hf O O O O O O O O O Hf Hf Hf O O O O Hf Hf O O O Hf O O Hf O Hf Hf O Hf O O O O Hf O O O O O Al O O Al Al Al Al Al O Al O Al Al O O O O Al O O O Al O O Al O O O O", "tags": "000111001000100001110011001000101100001100001110000111111100111110111110122111221122221221111121112222111211111111122221222222111121212122122222111111111111111111111111111111", "positions_angstrom": [[5.39, 8.342, 5.634], [2.246, 3.444, 5.718], [2.34, 6.485, 7.702], [3.605, 9.146, 10.506], [9.029, 5.35, 10.408], [9.372, 4.192, 13.01], [1.194, 2.421, 5.0], [0.856, 8.887, 6.216], [8.971, 4.131, 9.275], [4.861, 2.137, 6.332], [2.404, 6.354, 6.073], [0.125, 1.775, 7.325], [7.178, 0.41, 9.802], [1.341, 10.381, 5.779], [5.27, 7.155, 7.949], [6.27, 3.005, 6.344], [5.158, 4.375, 8.193], [3.446, 3.065, 9.99], [2.705, 1.684, 10.43], [2.926, -0.051, 16.349], [3.773, 2.955, 5.425], [7.704, 4.504, 8.228], [8.534, 4.001, 16.05], [0.358, 5.957, 14.35], [3.962, 6.274, 5.704], [1.108, 8.76, 7.814], [2.563, 8.152, 9.798], [6.443, 4.4, 7.197], [5.823, 9.786, 6.248], [7.312, 9.922, 5.659], [2.456, 1.871, 12.011], [1.628, 7.661, 5.478], [6.592, 6.44, 13.273], [2.674, 2.678, 13.374], [0.986, 2.712, 8.305], [5.941, 8.342, 8.805], [6.418, 5.698, 6.205], [5.719, 9.681, 7.876], [3.416, 0.233, 10.209], [9.36, 9.7, 10.458], [4.353, 1.982, 7.884], [0.433, 1.247, 5.822], [5.031, 0.62, 5.774], [8.786, 10.09, 6.211], [9.071, 9.975, 12.038], [5.093, 8.623, 10.155], [3.443, 8.98, 12.105], [1.553, 7.498, 8.715], [9.752, 8.802, 5.948], [9.444, 0.815, 5.36], [1.853, 4.984, 5.383], [0.359, 4.771, 13.16], [10.356, 6.215, 10.929], [3.246, 8.329, 13.537], [8.322, 8.756, 12.87], [7.772, 0.503, 12.247], [6.54, 2.005, 16.282], [5.919, 2.619, 10.027], [0.121, 3.906, 8.952], [8.699, 10.322, 7.827], [7.523, 8.324, 9.136], [6.946, 5.551, 12.025], [3.342, 6.723, 13.675], [0.373, 6.814, 9.537], [1.38, 1.722, 9.519], [2.088, 3.343, 7.317], [9.965, 7.175, 12.122], [8.21, 9.835, 9.287], [4.772, 3.034, 9.055], [8.489, 3.022, 10.39], [4.081, 7.386, 19.821], [5.295, 6.881, 6.348], [1.626, 9.061, 18.19], [8.064, 0.329, 23.527], [7.736, 9.079, 21.714], [2.707, 7.186, 18.384], [6.533, 9.673, 13.467], [6.436, 7.028, 19.766], [10.505, 0.334, 23.476], [5.207, 9.086, 21.517], [9.817, 8.636, 14.981], [7.841, 7.124, 18.302], [1.374, 3.829, 22.002], [2.813, 3.828, 23.529], [5.254, 7.334, 23.476], [9.21, 5.579, 23.102], [6.948, 5.622, 17.079], [8.064, 3.829, 23.531], [2.487, 2.079, 21.715], [5.342, 2.028, 19.353], [5.349, 9.012, 19.204], [6.922, 2.909, 12.362], [10.455, 5.666, 19.474], [6.52, 2.798, 17.728], [2.814, 0.328, 23.528], [1.185, 0.37, 19.913], [6.974, 8.916, 17.957], [9.468, 0.156, 18.588], [7.736, 2.08, 21.715], [3.958, 5.578, 23.104], [3.959, 9.078, 23.102], [6.624, 3.831, 22.004], [9.224, 7.387, 19.818], [10.318, 1.845, 19.416], [10.412, 8.985, 19.275], [2.486, 9.079, 21.714], [0.767, 3.942, 16.251], [1.249, 7.256, 19.902], [5.329, 0.942, 13.68], [9.128, 2.814, 18.184], [4.078, 3.639, 13.411], [5.952, 3.979, 19.88], [3.555, 2.406, 18.36], [0.982, 3.808, 19.719], [2.311, 3.867, 17.734], [1.373, 0.329, 22.003], [9.21, 2.08, 23.104], [10.505, 3.834, 23.473], [10.459, 2.086, 21.518], [3.626, 5.218, 18.644], [8.065, 7.329, 23.528], [1.374, 7.329, 22.0], [9.209, 9.079, 23.103], [2.814, 7.328, 23.527], [10.458, 9.088, 21.517], [10.458, 5.588, 21.517], [2.499, 0.455, 18.208], [6.464, 0.428, 19.875], [5.295, 1.02, 16.336], [9.928, 2.476, 16.325], [2.486, 5.578, 21.714], [8.714, 9.778, 16.436], [6.624, 7.329, 22.003], [10.354, 0.534, 15.656], [6.623, 0.329, 22.002], [8.674, 5.191, 18.833], [7.737, 5.578, 21.716], [10.505, 7.334, 23.473], [9.453, 8.202, 17.53], [3.959, 2.078, 23.104], [5.209, 2.085, 21.52], [5.254, 3.833, 23.475], [5.255, 0.331, 23.475], [5.208, 5.588, 21.519], [5.711, 5.56, 14.416], [4.121, 0.56, 15.08], [1.926, 8.955, 14.27], [4.192, 8.44, 17.552], [7.841, 4.078, 17.776], [7.181, 1.776, 10.871], [8.058, 4.201, 11.839], [3.194, 8.74, 16.084], [9.372, 7.423, 13.761], [1.446, 3.676, 13.649], [5.68, 2.681, 13.515], [1.16, 5.748, 17.801], [5.011, 5.704, 19.742], [3.951, 5.238, 14.4], [6.306, 3.185, 15.127], [10.402, -0.098, 12.815], [4.298, 9.149, 14.623], [0.9, 5.196, 11.667], [1.392, 5.728, 15.852], [3.038, 4.805, 15.851], [4.105, 0.151, 19.289], [7.937, 6.409, 14.31], [7.201, 5.012, 15.407], [1.064, 1.964, 17.785], [5.898, 7.837, 13.002], [0.438, 9.891, 14.387], [8.013, 1.33, 16.176], [2.849, 1.654, 14.566], [7.205, 9.476, 15.222], [2.32, 7.248, 16.27]]}, "run_times": ["melt and quench of 2 cells with the learned potential PET-MAD, 64 runs (174 atoms): 3,056 to 6,190 s each on 4 vCPUs (AMD EPYC).", "r²SCAN relaxation, 128 runs (174 atoms): 103 to 1,002 s each on 16 vCPUs (AMD EPYC, Intel Xeon).", "HSE06 single point, 4 runs (174 atoms): 357 to 930 s each on 16 vCPUs (AMD EPYC, Intel Xeon)."]}